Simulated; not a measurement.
{"fragment": "RuF5", "formula": "RuF5", "covered_by": "Si*, 12 in the cell, or 11.8 a nm²", "face": "Ru(0001)", "about": "Part of a network of reactions for the thermal atomic layer deposition of Ru on itself. The slab was cut from the crystal at rev-vdW-DF2's lattice (a = 2.711, c = 4.276 Å), and is 6.4 Å thick, with its lowest 50% of atoms held. In rev-vdW-DF2's tests of this slab with Cl, CO and an adatom, a finer k-mesh than the energies' moved an energy of adsorption by up to 0.01 eV (0.5%), a wider cell (where the site was the same) by 0.01 eV (0.6%), and more held layers by 0.07 eV (3.3%), where the percentages are of those energies' mean size.", "method": "Plane-wave PAW DFT in our DFT code. rev-vdW-DF2 made the structures and vibrations, from starts that learned potentials proposed, and r²SCAN+rVV10, optB88-vdW and RPBE are single points on those structures. optB88-vdW is close kin to rev-vdW-DF2, so their agreement shows little. RPBE has no dispersion, so it binds large fragments too weakly, to the slab and to each other. A star marks what is adsorbed. Energies are electronic, with no zero-point energy unless they say so. PET-MAD ran with D3 dispersion. The slab is Ru64, with its lowest 32 atoms held, in a cell of 1.02 nm² by 25 Å, with a dipole correction. Its k-mesh is 2×2 shifted for structures and 3×3 shifted for energies, which are extrapolated from a Gaussian smearing of 0.2 eV. Each energy had a search for lower electronic states. rev-vdW-DF2's also tested for a magnet, and the other methods have spin only where it found one. In a bond or a structure the slab's atoms are marked (s) and the layer's (l), and z is from the slab's highest atom under the layer alone. Atoms count as bonded within 1.22 times the sum of their covalent radii plus 0.1 Å, and hollows of different stacking aren't told apart. The layer serves as the surface. Its atoms stay near their places in the lowest arrangement found in which all touch the slab, and none of the slab's moves by over about 1.8 Å. Each energy is taken against that layer alone. Whatever the equation names is added to the whole layer. Whether such a layer would form, or last at a process's temperature, isn't tested here.", "the_layer_alone_in_rev-vdW-DF2": {"copies_by_their_bonds": {"Si to 3 Ru": 12}, "contacts_of_bonding_length_between_copies": {"Si–Si": 16}}, "known_errors": ["Against 9 binding energies of H, O and small molecules on Ru, Rh and Ir, derived from measurements, the mean absolute error was 0.33 eV (29% of the mean size) in rev-vdW-DF2, 0.49 (43%) in r²SCAN+rVV10, 0.33 (29%) in optB88-vdW and 0.29 (25%) in RPBE. In rev-vdW-DF2, all of them were too strong. RPBE's error is mostly that of NH₃ and two alkanes, which it binds too weakly or not at all. In rev-vdW-DF2, 7 differences between them of over 0.2 eV (0.61 on average) were 25% off, and 100% had the right sign. So rev-vdW-DF2 missed our pass mark (0.2 eV and 25%, with differences under 50% off and 85% right in sign). Trends between faces are barely tested. No measured case had a halogen, a precursor or a large ligand, or was on Mo or a compound.", "In all 26 whole reactions that were checked against tabulated enthalpies (of metal halides, carbonyls and RuO₄), all four methods put the way from the gaseous precursor to the film too far uphill, by a mean 1.6 to 1.9 eV a molecule (47% to 57% of the mean size). Their spread doesn't show this error, and how it's shared among the steps is unknown.", "That check is of clean faces. Among spectators only two values were checked, water's binding among O on Ru and CO's barrier to burning among O on Rh (with 0.44 of a layer, against the measured 0.5), and the mean absolute error was 0.18 eV (20% of the mean size) in rev-vdW-DF2, 0.33 (37%) in r²SCAN+rVV10, 0.18 (21%) in optB88-vdW and 0.27 (30%) in RPBE. These are too few for a pass.", "A lower arrangement may exist. A fragment that is no step's reactant has seldom had such a start.", "Of 161 random states and tops on covered faces, a search twice as long from another seed found one lower by over 0.1 eV for 29 (18%), by 1.12 eV at most, and only a higher one for 25. It found one for 1 of the 2 that had none.", "In 14 random cases with no spin in the narrower cells, VASP's r²SCAN+rVV10 gave the saddles' heights over their two ends within 0.008 eV of this program's on average (1.0% of their mean size), and 0.04 eV at worst."], "search": "The learned potential PET-MAD relaxed 112 starts, and then 96 changes to the lowest. The starts brought the free molecule down onto the layer, so a lower form may lie behind a barrier. Another learned potential relaxed the lowest again, with more starts. DFT relaxed 4 of the proposed structures.", "outcome": "No minimum was found in which it and the layer both stay whole. In rev-vdW-DF2 the lowest of the starts that broke gave RuF4* + F*.", "run_times": ["a search for a fragment's layers with the learned potential PET-MAD (86 atoms): 1,168 s on 16 vCPUs (AMD EPYC).", "anneals by molecular dynamics, and relaxations with a learned potential, and not DFT (76 atoms): 113 s on one shared H100.", "relaxations with a learned potential, and not DFT, 2 runs (76 to 82 atoms): 2 to 21 s each on one shared H100.", "rev-vdW-DF2 relaxation of a slab in our DFT code, 8 runs (76 to 82 atoms): 38 to 1,403 s each on 16 vCPUs (AMD EPYC, Intel Xeon).", "rev-vdW-DF2 single point on a slab in our DFT code, with a search for lower electronic states, 3 runs (76 atoms): 16 to 224 s each on 16 vCPUs (AMD EPYC).", "a search for a fragment's poses with the learned potential PET-MAD (82 atoms): 1,226 s on 16 vCPUs (Intel Xeon).", "r²SCAN+rVV10 single point on a slab in our DFT code, with a search for lower electronic states (76 atoms): 120 s on 16 vCPUs (AMD EPYC).", "optB88-vdW single point on a slab in our DFT code, with a search for lower electronic states (76 atoms): 33 s on 16 vCPUs (AMD EPYC).", "RPBE single point on a slab in our DFT code, with a search for lower electronic states (76 atoms): 46 s on 16 vCPUs (AMD EPYC)."]}